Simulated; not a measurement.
{"material": "ZrRh₃ on 3C-SiC(001)", "family": "contacts to silicon carbide", "design": {"semiconductor": "3C-SiC", "face": "(001)", "contact": "ZrRh3"}, "name": "ZrRh₃ on 3C-SiC(001)", "semiconductor": "3C-SiC", "semiconductor_face": "(001)", "contact": "ZrRh3", "contact_structure": "relaxed from COD 1539035", "contact_space_group": "Pm-3m", "spin": "none, so any magnetic order is left out", "terminating_element": null, "segregated_element": null, "method": "Periodic cells of alternating semiconductor and contact, each with two interfaces and its own orientation of the contact, which takes the strain. The learned potential PET-MAD chose each cell's endings and arrangement. Our DFT code then relaxed all but the semiconductor's middle in r²SCAN (PAW, 480 eV). A barrier joins r²SCAN's Fermi level to the bulk's HSE06 band edges through the electrostatic potential in that middle, with spin–orbit coupling in the valence edge. It and the interface energy are means of the cell's two interfaces. The interface energy is against the bulk semiconductor and the strained contact, whose strain energy is the learned potential's, at the chemical potentials given, which are in the middle of any range that is left free, and against the pure element for any added atoms. That with no reservoir has each cell at the potentials that favour it least, of those that the two crystals allow. A relaxation has settled once its forces are under 0.12 eV/Å and the next step promises under 0.03 eV, or once they are under 0.35 eV/Å and two steps have gained under 0.03 eV.", "check_against_measurements": {"summary": "This method failed its comparison with measurements on such contacts. Against 8 published barriers of cleanly laid or reacted contacts on bare 6H-SiC, it was 0.39 eV off (root mean square), and 0.18 eV too high on average. Seven more, on oxygen-covered 3C-SiC, were 0.71 eV too low. Over all 15, the difference between two contacts was 0.51 eV off, which is worse than the 0.41 eV of predicting none, and had the right sign in only 12 of 23 pairs that differ by 0.2 eV or more. Most compounds, and interface energies, are unchecked. The calculated gaps are 0.11 to 0.14 eV under the measured ones in Hara's thesis (Kyoto University). So these values are this method's, and aren't known to be a real contact's.", "properties": {}}, "notes": ["with one cell, the barrier is that of the arrangement found, and another search could give a different one", "every interface is clean and at 0 K; the search lets the outer 3 to 4 Å of each crystal mix, which for a reactive metal can take up most or all of the contact, as that may be only 11 Å thick", "the search is short and can miss the lowest arrangement, and the barriers have no image lowering or band bending", "the k-mesh is shifted to leave out the zone's centre, so states at a band's very edge aren't sampled; a negative barrier means that the Fermi level lies in the band, and its size is rough", "VASP supplied the band edges' small steps from the k-mesh to the true extrema, and the spin–orbit shift"], "electron_barrier_eV": 0.56, "hole_barrier_eV": 1.67, "hse06_band_gap_eV": 2.22, "interface_energy_J_per_m2": 1.46, "interface_energy_with_no_reservoir_J_per_m2": 1.83, "values_are": "means over the cells", "cells_without_a_result": 0, "barrier_standard_error_eV": 0.27, "barrier_standard_error_is": "from the 0.27 eV by which such a contact's cells usually scatter", "chemical_potentials_against_the_elements_eV": {"Si": -0.36, "C": -0.36, "Zr": -1.49, "Rh": -0.5}, "cells": [{"contact_face": "(100)", "contact_strains_percent": [-0.9, -0.9], "area_angstrom2": 75.8, "formula": "C72Rh60Si82Zr20", "electron_barrier_eV": 0.56, "hole_barrier_eV": 1.67, "interface_energy_J_per_m2": 1.46, "rough_electron_barriers_at_the_semiconductors_upper_and_lower_faces_from_the_field_in_its_middle_eV": [0.34, 0.77], "k_mesh": [4, 4, 1], "largest_force_eV_per_angstrom": 0.071, "relaxation_settled": true, "thickest_mixed_layer_angstrom": 0.6, "contact_atoms": 80, "contact_atoms_over_3.6_angstrom_from_the_semiconductors": 55, "structure_from_the_learned_potential": {"lattice_angstrom": [[6.157, 6.157, 0.0], [-6.157, 6.157, 0.0], [4.024, -1.114, 37.939]], "species": ["Rh", "Zr", "Zr", "Rh", "Zr", "Zr", "Rh", "Rh", "Zr", "Rh", "Si", "Rh", "Rh", "Rh", "Rh", "Rh", "Rh", "Rh", "Rh", "Rh", "Si", "Si", "Si", "Si", "Si", "Si", "Si", "Si", "Si", "C", "C", "C", "C", "C", "C", "C", "C", "Si", "Si", "Si", "Si", "Si", "Si", "Si", "Si", "C", "C", "C", "C", "C", "C", "C", "C", "Si", "Si", "Si", "Si", "Si", "Si", "Si", "Si", "C", "C", "C", "C", "C", "C", "C", "C", "Si", "Si", "Si", "Si", "Si", "Si", "Si", "Si", "C", "C", "C", "C", "C", "C", "C", "C", "Si", "Si", "Si", "Si", "Si", "Si", "Si", "Si", "C", "C", "C", "C", "C", "C", "C", "C", "Si", "Si", "Si", "Si", "Si", "Si", "Si", "Si", "C", "C", "C", "C", "C", "C", "C", "C", "Si", "Si", "Si", "Si", "Si", "Si", "Si", "Si", "C", "C", "C", "C", "C", "C", "C", "C", "Si", "Si", "Si", "Si", "Si", "Si", "Si", "Si", "C", "C", "C", "C", "C", "C", "C", "C", "Si", "Si", "Si", "Si", "Si", "Si", "Si", "Si", "C", "C", "C", "C", "C", "C", "C", "C", "Si", "Si", "Si", "Si", "Si", "Si", "Si", "Si", "Rh", "Rh", "Rh", "Rh", "Rh", "Rh", "Zr", "Zr", "Zr", "Zr", "Zr", "Rh", "Rh", "Rh", "Rh", "Rh", "Rh", "Rh", "Rh", "Rh", "Rh", "Zr", "Zr", "Zr", "Zr", "Zr", "Rh", "Rh", "Rh", "Rh", "Rh", "Rh", "Rh", "Rh", "Rh", "Rh", "Rh", "Rh", "Rh", "Rh", "Rh", "Zr", "Zr", "Zr", "Zr", "Zr", "Rh", "Rh", "Rh", "Rh", "Rh", "Rh", "Rh", "Rh", "Rh", "Rh", "Rh", "Rh", "Rh", "Rh", "Rh"], "cartesian_positions_angstrom": [[-2.778, 6.984, -14.63], [-1.584, 4.447, -14.622], [-0.336, 8.308, -14.574], [0.85, 5.832, -14.472], [-5.258, 5.703, -14.452], [3.359, 6.991, -14.432], [2.113, 9.435, -14.406], [-1.539, 10.734, -14.38], [2.104, 3.385, -14.391], [-0.308, 2.089, -14.349], [-1.831, 6.512, -12.606], [-4.414, 7.464, -12.49], [5.361, 6.483, -12.322], [-2.055, 8.857, -12.321], [-0.165, 4.422, -12.25], [2.909, 5.2, -12.222], [0.331, 10.219, -12.223], [-3.158, 4.701, -12.193], [0.384, 7.278, -12.089], [3.162, 8.203, -12.037], [1.952, 3.279, -11.296], [1.187, 5.486, -10.767], [-1.462, 10.781, -10.561], [-1.633, 4.606, -10.4], [-1.279, 7.754, -10.371], [1.574, 10.741, -10.338], [-1.49, 1.503, -10.322], [1.021, 1.296, -10.332], [1.676, 7.873, -10.274], [1.556, 2.945, -9.406], [-1.55, 6.189, -9.299], [-1.478, 9.273, -9.283], [4.583, 6.096, -9.256], [-1.539, 3.1, -9.258], [-4.676, 6.07, -9.221], [1.529, 6.292, -9.179], [1.571, 9.305, -9.149], [-3.073, 9.208, -8.262], [0.034, 3.103, -8.252], [-3.092, 6.171, -8.196], [3.077, 6.126, -8.166], [-0.025, 6.194, -8.15], [6.106, 6.123, -8.14], [0.004, 9.268, -8.126], [-3.04, 3.093, -8.119], [0.005, 1.559, -7.114], [0.013, 4.625, -7.111], [-3.08, 7.703, -7.108], [3.062, 4.577, -7.108], [3.089, 7.683, -7.071], [-3.063, 4.644, -7.07], [-0.016, 7.716, -7.057], [-0.014, 10.778, -7.03], [1.538, 1.547, -6.01], [1.539, 4.609, -6.002], [-1.528, 1.545, -5.995], [-1.525, 4.623, -5.994], [-1.554, 7.703, -5.985], [1.543, 7.696, -5.984], [4.596, 4.607, -5.982], [-4.611, 4.628, -5.978], [-1.535, 3.083, -4.902], [-1.537, 6.16, -4.9], [-4.616, 6.169, -4.901], [1.537, 3.077, -4.904], [1.54, 6.15, -4.904], [1.543, 9.239, -4.898], [-1.548, 9.234, -4.891], [4.615, 6.158, -4.903], [0.0, 0.0, -3.81], [0.0, 3.079, -3.81], [-3.079, 3.079, -3.81], [-3.079, 6.157, -3.81], [3.079, 3.079, -3.81], [3.079, 6.157, -3.81], [0.0, 6.157, -3.81], [0.0, 9.236, -3.81], [0.0, 1.539, -2.721], [0.0, 4.618, -2.721], [-3.079, 4.618, -2.721], [-3.079, 7.696, -2.721], [3.079, 4.618, -2.721], [3.079, 7.696, -2.721], [0.0, 7.696, -2.721], [0.0, 10.775, -2.721], [1.539, 10.775, -1.633], [1.539, 1.539, -1.633], [4.618, 7.696, -1.633], [-1.539, 4.618, -1.633], [-1.539, 7.696, -1.633], [4.618, 4.618, -1.633], [1.539, 4.618, -1.633], [1.539, 7.696, -1.633], [-4.618, 6.157, -0.544], [1.539, 3.079, -0.544], [-1.539, 3.079, -0.544], [-1.539, 6.157, -0.544], [-1.539, 9.236, -0.544], [4.618, 6.157, -0.544], [1.539, 6.157, -0.544], [1.539, 9.236, -0.544], [-3.079, 3.079, 0.544], [-3.079, 6.157, 0.544], [0.0, 0.0, 0.544], [0.0, 3.079, 0.544], [0.0, 6.157, 0.544], [0.0, 9.236, 0.544], [3.079, 3.079, 0.544], [3.079, 6.157, 0.544], [-3.079, 4.618, 1.633], [-3.079, 7.696, 1.633], [0.0, 1.539, 1.633], [0.0, 4.618, 1.633], [0.0, 7.696, 1.633], [0.0, 10.775, 1.633], [3.079, 4.618, 1.633], [3.079, 7.696, 1.633], [4.618, 7.696, 2.721], [-1.539, 4.618, 2.721], [-4.618, 4.618, 2.721], [1.539, 1.539, 2.721], [1.539, 4.618, 2.721], [1.539, 7.696, 2.721], [-1.539, 7.696, 2.721], [4.618, 4.618, 2.721], [-1.539, 3.079, 3.81], [-1.539, 6.157, 3.81], [-4.618, 6.157, 3.81], [1.539, 3.079, 3.81], [1.539, 6.157, 3.81], [1.539, 9.236, 3.81], [-1.539, 9.236, 3.81], [4.618, 6.157, 3.81], [-0.002, 0.004, 4.898], [-0.001, 3.061, 4.901], [-3.082, 3.087, 4.902], [-3.08, 6.16, 4.897], [3.079, 3.068, 4.901], [3.078, 6.16, 4.896], [0.006, 6.148, 4.892], [0.005, 9.238, 4.897], [0.01, 4.605, 5.974], [3.083, 4.619, 5.979], [0.009, 10.784, 5.985], [0.015, 7.689, 5.985], [-3.087, 4.631, 5.996], [3.07, 7.704, 5.997], [-3.081, 7.683, 6.005], [-0.019, 1.524, 6.013], [1.547, 4.577, 7.057], [4.625, 4.629, 7.056], [-1.527, 4.612, 7.056], [1.544, 7.693, 7.068], [-1.512, 7.676, 7.069], [-4.627, 4.67, 7.092], [-4.632, 7.676, 7.102], [4.583, 7.693, 7.117], [-1.507, 9.223, 8.104], [-1.497, 6.144, 8.145], [1.545, 3.05, 8.153], [1.547, 6.08, 8.161], [-1.55, 3.092, 8.167], [1.527, 9.322, 8.173], [4.582, 6.146, 8.197], [-4.653, 6.171, 8.257], [-3.017, 9.169, 9.205], [-0.064, 9.514, 9.262], [0.002, 3.163, 9.265], [-3.01, 6.071, 9.263], [0.009, 5.864, 9.292], [-3.036, 3.439, 9.292], [3.075, 5.691, 9.339], [-0.106, 0.141, 9.383], [1.613, 7.717, 9.66], [-0.846, 10.867, 11.123], [-2.649, 7.393, 11.186], [0.026, 1.989, 11.284], [1.158, 5.917, 11.559], [2.446, 9.522, 11.589], [-1.272, 4.619, 11.595], [3.711, 7.178, 11.671], [2.397, 3.625, 11.722], [-0.1, 8.274, 11.758], [-4.751, 5.855, 11.764], [0.554, 4.036, 13.525], [-1.829, 2.795, 13.531], [-1.9, 9.016, 13.529], [5.562, 6.475, 13.539], [-0.678, 6.477, 13.546], [-4.32, 7.77, 13.542], [3.094, 5.322, 13.549], [-3.044, 5.261, 13.569], [0.598, 10.185, 13.568], [1.831, 7.73, 13.576], [-1.24, 4.651, 15.578], [3.689, 7.128, 15.562], [2.442, 3.436, 15.554], [-4.936, 5.896, 15.545], [-0.02, 8.356, 15.549], [1.213, 5.888, 15.522], [-0.01, 2.19, 15.53], [-1.247, 10.819, 15.532], [-2.475, 7.137, 15.526], [2.455, 9.581, 15.534], [0.604, 4.042, 17.525], [5.534, 6.502, 17.52], [-1.858, 8.972, 17.52], [-3.09, 5.279, 17.513], [1.83, 7.738, 17.52], [-0.626, 6.51, 17.517], [-1.861, 2.809, 17.524], [3.062, 5.277, 17.521], [-4.321, 7.739, 17.522], [0.611, 10.199, 17.514], [-1.25, 4.672, 19.497], [3.676, 7.127, 19.494], [2.454, 3.425, 19.499], [-4.933, 5.884, 19.496], [-0.012, 8.358, 19.506], [1.209, 5.897, 19.52], [-0.009, 2.189, 19.503], [-1.228, 10.814, 19.498], [-2.476, 7.123, 19.506], [2.447, 9.597, 19.519], [0.592, 4.023, 21.47], [5.539, 6.507, 21.473], [-1.835, 8.962, 21.492], [-3.081, 5.277, 21.516], [1.816, 7.775, 21.506], [-0.664, 6.525, 21.507], [-1.857, 2.823, 21.469], [3.092, 5.276, 21.446], [-4.32, 7.7, 21.49], [0.604, 10.216, 21.528]]}, "structure_relaxed_in_r2scan": {"lattice_angstrom": [[6.157, 6.157, 0.0], [-6.157, 6.157, 0.0], [3.992, -1.117, 37.916]], "species": ["Rh", "Zr", "Zr", "Rh", "Zr", "Zr", "Rh", "Rh", "Zr", "Rh", "Si", "Rh", "Rh", "Rh", "Rh", "Rh", "Rh", "Rh", "Rh", "Rh", "Si", "Si", "Si", "Si", "Si", "Si", "Si", "Si", "Si", "C", "C", "C", "C", "C", "C", "C", "C", "Si", "Si", "Si", "Si", "Si", "Si", "Si", "Si", "C", "C", "C", "C", "C", "C", "C", "C", "Si", "Si", "Si", "Si", "Si", "Si", "Si", "Si", "C", "C", "C", "C", "C", "C", "C", "C", "Si", "Si", "Si", "Si", "Si", "Si", "Si", "Si", "C", "C", "C", "C", "C", "C", "C", "C", "Si", "Si", "Si", "Si", "Si", "Si", "Si", "Si", "C", "C", "C", "C", "C", "C", "C", "C", "Si", "Si", "Si", "Si", "Si", "Si", "Si", "Si", "C", "C", "C", "C", "C", "C", "C", "C", "Si", "Si", "Si", "Si", "Si", "Si", "Si", "Si", "C", "C", "C", "C", "C", "C", "C", "C", "Si", "Si", "Si", "Si", "Si", "Si", "Si", "Si", "C", "C", "C", "C", "C", "C", "C", "C", "Si", "Si", "Si", "Si", "Si", "Si", "Si", "Si", "C", "C", "C", "C", "C", "C", "C", "C", "Si", "Si", "Si", "Si", "Si", "Si", "Si", "Si", "Rh", "Rh", "Rh", "Rh", "Rh", "Rh", "Zr", "Zr", "Zr", "Zr", "Zr", "Rh", "Rh", "Rh", "Rh", "Rh", "Rh", "Rh", "Rh", "Rh", "Rh", "Zr", "Zr", "Zr", "Zr", "Zr", "Rh", "Rh", "Rh", "Rh", "Rh", "Rh", "Rh", "Rh", "Rh", "Rh", "Rh", "Rh", "Rh", "Rh", "Rh", "Zr", "Zr", "Zr", "Zr", "Zr", "Rh", "Rh", "Rh", "Rh", "Rh", "Rh", "Rh", "Rh", "Rh", "Rh", "Rh", "Rh", "Rh", "Rh", "Rh"], "cartesian_positions_angstrom": [[-2.77, 7.008, -14.642], [-1.549, 4.457, -14.628], [-0.288, 8.311, -14.573], [0.898, 5.813, -14.463], [-5.255, 5.731, -14.441], [3.397, 6.998, -14.432], [2.144, 9.462, -14.417], [-1.521, 10.742, -14.362], [2.14, 3.394, -14.377], [-0.248, 2.109, -14.332], [-1.853, 6.532, -12.61], [-4.335, 7.412, -12.457], [5.384, 6.496, -12.264], [-2.028, 8.881, -12.315], [-0.136, 4.407, -12.254], [2.922, 5.174, -12.219], [0.363, 10.225, -12.257], [-3.124, 4.703, -12.2], [0.35, 7.269, -12.077], [3.095, 8.211, -12.053], [1.918, 3.27, -11.294], [1.197, 5.494, -10.772], [-1.459, 10.791, -10.548], [-1.6, 4.598, -10.392], [-1.282, 7.754, -10.35], [1.585, 10.735, -10.344], [-1.571, 1.514, -10.329], [1.029, 1.274, -10.336], [1.643, 7.862, -10.262], [1.541, 2.929, -9.401], [-1.557, 6.185, -9.29], [-1.479, 9.278, -9.273], [4.583, 6.105, -9.248], [-1.541, 3.096, -9.245], [-4.672, 6.058, -9.215], [1.52, 6.28, -9.173], [1.568, 9.301, -9.144], [-3.078, 9.196, -8.257], [0.028, 3.098, -8.236], [-3.093, 6.167, -8.185], [3.072, 6.12, -8.162], [-0.031, 6.193, -8.143], [6.108, 6.117, -8.133], [0.004, 9.267, -8.119], [-3.047, 3.089, -8.115], [0.003, 1.552, -7.106], [0.009, 4.622, -7.102], [-3.083, 7.698, -7.098], [3.057, 4.573, -7.106], [3.088, 7.68, -7.067], [-3.067, 4.638, -7.062], [-0.016, 7.714, -7.05], [-0.014, 10.776, -7.024], [1.537, 1.545, -6.005], [1.538, 4.608, -6.001], [-1.531, 1.542, -5.993], [-1.53, 4.622, -5.991], [-1.554, 7.702, -5.984], [1.541, 7.693, -5.984], [4.593, 4.603, -5.983], [-4.612, 4.626, -5.974], [-1.536, 3.081, -4.899], [-1.536, 6.159, -4.897], [-4.616, 6.167, -4.897], [1.535, 3.077, -4.901], [1.54, 6.149, -4.901], [1.543, 9.236, -4.895], [-1.549, 9.232, -4.888], [4.614, 6.155, -4.902], [0.0, 0.0, -3.81], [0.0, 3.079, -3.81], [-3.079, 3.079, -3.81], [-3.079, 6.157, -3.81], [3.079, 3.079, -3.81], [3.079, 6.157, -3.81], [0.0, 6.157, -3.81], [0.0, 9.236, -3.81], [0.0, 1.539, -2.721], [0.0, 4.618, -2.721], [-3.079, 4.618, -2.721], [-3.079, 7.696, -2.721], [3.079, 4.618, -2.721], [3.079, 7.696, -2.721], [0.0, 7.696, -2.721], [0.0, 10.775, -2.721], [1.539, 10.775, -1.633], [1.539, 1.539, -1.633], [4.618, 7.696, -1.633], [-1.539, 4.618, -1.633], [-1.539, 7.696, -1.633], [4.618, 4.618, -1.633], [1.539, 4.618, -1.633], [1.539, 7.696, -1.633], [-4.618, 6.157, -0.544], [1.539, 3.079, -0.544], [-1.539, 3.079, -0.544], [-1.539, 6.157, -0.544], [-1.539, 9.236, -0.544], [4.618, 6.157, -0.544], [1.539, 6.157, -0.544], [1.539, 9.236, -0.544], [-3.079, 3.079, 0.544], [-3.079, 6.157, 0.544], [0.0, 0.0, 0.544], [0.0, 3.079, 0.544], [0.0, 6.157, 0.544], [0.0, 9.236, 0.544], [3.079, 3.079, 0.544], [3.079, 6.157, 0.544], [-3.079, 4.618, 1.633], [-3.079, 7.696, 1.633], [0.0, 1.539, 1.633], [0.0, 4.618, 1.633], [0.0, 7.696, 1.633], [0.0, 10.775, 1.633], [3.079, 4.618, 1.633], [3.079, 7.696, 1.633], [4.618, 7.696, 2.721], [-1.539, 4.618, 2.721], [-4.618, 4.618, 2.721], [1.539, 1.539, 2.721], [1.539, 4.618, 2.721], [1.539, 7.696, 2.721], [-1.539, 7.696, 2.721], [4.618, 4.618, 2.721], [-1.539, 3.079, 3.81], [-1.539, 6.157, 3.81], [-4.618, 6.157, 3.81], [1.539, 3.079, 3.81], [1.539, 6.157, 3.81], [1.539, 9.236, 3.81], [-1.539, 9.236, 3.81], [4.618, 6.157, 3.81], [-0.002, 0.004, 4.899], [-0.001, 3.062, 4.9], [-3.086, 3.086, 4.903], [-3.082, 6.161, 4.898], [3.08, 3.068, 4.902], [3.076, 6.159, 4.897], [0.006, 6.148, 4.892], [0.006, 9.237, 4.899], [0.011, 4.604, 5.971], [3.084, 4.618, 5.977], [0.011, 10.782, 5.985], [0.01, 7.685, 5.985], [-3.089, 4.632, 5.992], [3.065, 7.702, 5.997], [-3.082, 7.683, 6.006], [-0.02, 1.526, 6.011], [1.549, 4.575, 7.055], [4.627, 4.625, 7.054], [-1.529, 4.614, 7.044], [1.536, 7.692, 7.072], [-1.515, 7.677, 7.072], [-4.626, 4.668, 7.098], [-4.634, 7.68, 7.104], [4.578, 7.692, 7.108], [-1.52, 9.224, 8.107], [-1.497, 6.133, 8.145], [1.54, 3.055, 8.157], [1.555, 6.072, 8.161], [-1.548, 3.099, 8.154], [1.517, 9.314, 8.173], [4.59, 6.144, 8.184], [-4.646, 6.174, 8.255], [-3.022, 9.152, 9.215], [-0.076, 9.502, 9.273], [-0.009, 3.165, 9.271], [-3.008, 6.116, 9.272], [0.014, 5.862, 9.298], [-3.037, 3.388, 9.289], [3.095, 5.706, 9.341], [-0.111, 0.131, 9.385], [1.619, 7.718, 9.66], [-0.871, 10.9, 11.125], [-2.626, 7.381, 11.206], [0.022, 1.976, 11.261], [1.161, 5.938, 11.543], [2.452, 9.536, 11.557], [-1.244, 4.622, 11.587], [3.723, 7.175, 11.701], [2.388, 3.64, 11.708], [-0.093, 8.302, 11.777], [-4.732, 5.865, 11.76], [0.567, 4.046, 13.505], [-1.814, 2.809, 13.513], [-1.901, 9.034, 13.491], [5.564, 6.488, 13.532], [-0.667, 6.494, 13.543], [-4.313, 7.778, 13.533], [3.095, 5.323, 13.543], [-3.031, 5.274, 13.546], [0.587, 10.211, 13.545], [1.834, 7.749, 13.572], [-1.232, 4.658, 15.564], [3.694, 7.14, 15.561], [2.444, 3.437, 15.542], [-4.93, 5.908, 15.54], [-0.02, 8.372, 15.546], [1.224, 5.903, 15.528], [-0.009, 2.19, 15.52], [-1.247, 10.834, 15.536], [-2.468, 7.145, 15.52], [2.449, 9.596, 15.527], [0.606, 4.046, 17.513], [5.533, 6.514, 17.522], [-1.858, 8.983, 17.513], [-3.088, 5.288, 17.501], [1.836, 7.746, 17.514], [-0.625, 6.52, 17.507], [-1.859, 2.821, 17.514], [3.063, 5.281, 17.515], [-4.318, 7.748, 17.511], [0.614, 10.208, 17.515], [-1.245, 4.681, 19.493], [3.678, 7.128, 19.503], [2.457, 3.428, 19.502], [-4.93, 5.891, 19.5], [-0.006, 8.363, 19.5], [1.211, 5.901, 19.502], [-0.009, 2.201, 19.488], [-1.231, 10.822, 19.49], [-2.47, 7.126, 19.486], [2.455, 9.602, 19.51], [0.588, 4.038, 21.462], [5.547, 6.516, 21.477], [-1.829, 8.965, 21.482], [-3.085, 5.285, 21.507], [1.815, 7.786, 21.498], [-0.671, 6.536, 21.49], [-1.853, 2.834, 21.466], [3.093, 5.279, 21.446], [-4.316, 7.702, 21.492], [0.606, 10.213, 21.51]]}}], "notes_on_the_results": {"notes": ["the search could add or remove atoms at the chemical potentials given, as if from a reservoir, and the interface energy includes what that gained; had the two crystals been their only source, with pure elements left over, the same cells would give 1.83 J/m², or less if those elements reacted in turn"]}, "run_times": ["structure search with the learned potential PET-MAD (234 atoms): 1,100 s on 16 vCPUs (AMD EPYC).", "r²SCAN relaxation in our DFT code (234 atoms): 242 s on 16 vCPUs (Intel Xeon).", "r²SCAN single point in our DFT code (234 atoms): 2,135 s on 16 vCPUs (AMD EPYC)."]}